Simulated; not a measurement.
{"reaction": "BiEt3 → BiEt2 + Et", "what": "Loss of Et from triethylbismuth as a radical, in the gas", "ligands": {"Et": "ethyl"}, "about": "Each species is calculated as one uncharged molecule in vacuum, in its lowest form found, whatever its form in a real solid, liquid or vapour. Molecules are chosen to fill series, and some have never been made.", "series": ["Loss of Et from MEt3 as a radical, in the gas", "Loss of X from BiX3 as a radical, in the gas", "Loss of Et from BiEtZ2 as a radical, in the gas", "Loss of Et from BiEtₙ as a radical, in the gas"], "method": {"program": "The DFT code, in Gaussian basis sets, with all electrons and scalar relativity (X2C).", "structures": "Shapes, conformers and spins were searched with the learned potential OrbMol-v2. The lowest few of each spin were then relaxed in PBE0-D3(BJ), which also gave the harmonic vibrations. That used x2c-TZVPPall on C and H, and the energies' basis on other atoms.", "energies": "Single points on those structures, each with a search for lower electronic states, in x2c-TZVPPall (quadruple zeta from K on) with added diffuse functions, and with no counterpoise correction. Open shells are unrestricted, and so is a singlet where that lowers it. Each species has the spin that is lowest in ωB97M-V, which is the main method. ωB97M(2) is a double hybrid.", "CCSD(T)": "On restricted Hartree–Fock orbitals, in x2c-TZVPPall, plus MP2's change on going to x2c-QZVPPall with added diffuse functions. Hf to Hg instead have cc-pwCVTZ-PP and cc-pwCVQZ-PP, with core potentials. The valence is correlated, with any shells just under it, and the rest is frozen. It isn't extrapolated to a complete basis.", "thermal_terms": "An ideal gas at 1 bar, of rigid rotors with PBE0-D3(BJ)'s unscaled harmonic vibrations. The entropy of modes under about 100 cm⁻¹ is damped by Grimme's formula. Only one conformer counts, so entropies and free energies of floppy molecules are rough. All the methods share these terms, and the spin–orbit shift.", "charges_and_bond_orders": "Intrinsic charges and spin populations come from the DFT code's own form of intrinsic atomic orbitals, and bond orders are Wiberg–Mayer indices in similar orbitals.", "spin_orbit_coupling": "Its shift is that of self-consistent two-component PBE0, in a triple-zeta basis with spin–orbit core potentials on heavy atoms. A light degenerate radical has its first-order lowering instead, and a free F, Cl or Br atom has its hydride's shift plus that lowering (an atom's from the DFT code's built-in PBE atom)."}, "check_against_measurements": "This reaction counts as unchecked, as the check had too few cases like it. On 36 measured main-group bond enthalpies (nearly all to H, halogens or alkyls, and none of them to Ga or In), ωB97M-V is off by a mean of 10 kJ/mol (3.1%), and passes the marks that were set beforehand.", "check_of_the_search": "Of 139 random reactions that were searched again, with 2.5 times the effort and other random starts, 0 of 263 species and 2 of 32 saddles came out over 4 kJ/mol lower. The largest fall in a barrier was 41 kJ/mol (13%). The reaction enthalpies moved by a mean of 0.1 kJ/mol (0.04%). That leaves out 1 whose repeat hadn't ended.", "products_less_reactants": {"enthalpy_at_298_K_kJ_per_mol": {"ωB97M-V": 198.0, "PBE0-D3(BJ)": 193.5, "r²SCAN-D4": 177.6, "ωB97M(2)": 205.8, "CCSD(T)": 203.3}, "agreement": "The 5 values agree on its sign. They span 28 kJ/mol, or 14% of ωB97M-V's.", "its_parts_kJ_per_mol": {"ωB97M-V electronic energy": 219.7, "spin–orbit shift": -9.1, "PBE0-D3(BJ) zero-point energy": -15.8, "heating to 298 K": 3.2}, "PBE0-D3(BJ)_entropy_at_298_K_J_per_mol_K": 195, "ωB97M-V_Gibbs_energy_at_1_bar_kJ_per_mol": {"298 K": 140, "500 K": 99, "700 K": 59}, "D3(BJ)_dispersion's_part_of_PBE0's_value_kJ_per_mol": 14.5}, "the_broken_bond_in_PBE0-D3(BJ)": {"ligand": "Et", "distances_Å": {"Bi–C": 2.27}, "bond_order": 0.93, "relaxed_force_constant_N_per_m": 170, "ligand's_intrinsic_charge_e": -0.22, "ligand's_Bader_charge_e": -0.29, "electronic_energy_to_part_the_unrelaxed_fragments_kJ_per_mol": 247, "their_relaxation_afterwards_kJ_per_mol": {"the rest": -3, "the ligand": -29}}, "ceilings_on_the_rate": {"method": "A rough ceiling, as no path was searched: the equilibrium constant, times the rate at which the two products would rejoin if every collision of hard spheres 5 Å across did so, and at most kT/h. A barrier to rejoining, a change of spin or the need to line up makes the real rate lower, perhaps by powers of ten. It's the forward rate alone, in the high-pressure limit, so a small molecule at a reactor's pressure can be far slower, and a surface far faster. The rates aren't checked against measurements, and an error of 10 kJ/mol changes one 8-fold at 300 °C. The methods share their entropies, whose error can be tenfold too, and isn't in the spread.", "200 °C": {"log10_of_the_rate_per_s": {"ωB97M-V": -1.7, "PBE0-D3(BJ)": -1.2, "r²SCAN-D4": 0.6, "ωB97M(2)": -2.6, "CCSD(T)": -2.3}, "spread_across_methods_in_powers_of_ten": 3.1, "in_ωB97M-V": {"set_by": "the products' parting", "ΔH_kJ_per_mol": 197, "log10_of_the_prefactor_of_exp(−ΔH/RT)_per_s": 20.1}}, "300 °C": {"log10_of_the_rate_per_s": {"ωB97M-V": 2.1, "PBE0-D3(BJ)": 2.5, "r²SCAN-D4": 4.0, "ωB97M(2)": 1.4, "CCSD(T)": 1.6}, "spread_across_methods_in_powers_of_ten": 2.6, "in_ωB97M-V": {"set_by": "the products' parting", "ΔH_kJ_per_mol": 196, "log10_of_the_prefactor_of_exp(−ΔH/RT)_per_s": 20.0}}, "400 °C": {"log10_of_the_rate_per_s": {"ωB97M-V": 4.8, "PBE0-D3(BJ)": 5.1, "r²SCAN-D4": 6.4, "ωB97M(2)": 4.2, "CCSD(T)": 4.4}, "spread_across_methods_in_powers_of_ten": 2.2, "in_ωB97M-V": {"set_by": "the products' parting", "ΔH_kJ_per_mol": 195, "log10_of_the_prefactor_of_exp(−ΔH/RT)_per_s": 19.9}}}, "species": [{"species": "BiEt3", "name": "triethylbismuth", "formula": "C6H15Bi", "spin": "singlet", "starts_relaxed": {"by the learned potential": 32, "by DFT, until clearly higher": 3}, "in_PBE0-D3(BJ)": {"bonds_to_the_centre": [{"ligand": "Et", "count": 3, "distances_Å": {"Bi–C": 2.264}, "bond_order": 0.93, "relaxed_force_constant_N_per_m": 172, "ligand's_intrinsic_charge_e": -0.22}], "angles_degrees": {"C–Bi–C": [94]}, "centre's_charge_e": {"intrinsic": 0.65, "Bader": 0.89}, "dipole_moment_D": 0.21, "highest_filled_level_eV": -6.27, "orbital_gap_eV": 6.09, "zero_point_energy_kJ_per_mol": 510.7, "entropy_at_298_K_J_per_mol_K": 449, "strongest_harmonic_infrared_bands_[cm⁻¹,km/mol]": [[1185, 32], [3029, 149], [3064, 33], [3091, 85], [3126, 81]], "atoms_Å": "Bi 0.000 0.000 0.000; C -1.010 -0.824 2.888; C -1.210 0.300 1.890; H -1.612 -0.678 3.790; H -1.291 -1.793 2.467; H 0.033 -0.900 3.205; H -2.253 0.377 1.577; H -0.917 1.266 2.303; C 1.109 2.571 -1.483; C -0.028 2.195 -0.553; H 1.075 3.630 -1.758; H 1.080 1.996 -2.411; H 2.083 2.390 -1.021; H -1.000 2.382 -1.013; H 0.009 2.756 0.382; C 2.143 1.290 2.032; C 1.999 0.132 1.068; H 1.399 1.248 2.830; H 3.128 1.294 2.510; H 2.026 2.252 1.529; H 2.122 -0.829 1.572; H 2.749 0.173 0.275"}}, {"species": "BiEt2", "name": "diethylbismuth", "formula": "C4H10Bi", "spin": "doublet", "⟨S²⟩_in_ωB97M-V": 0.753, "starts_relaxed": {"by the learned potential": 32, "by DFT, until clearly higher": 3}, "in_PBE0-D3(BJ)": {"bonds_to_the_centre": [{"ligand": "Et", "count": 2, "distances_Å": {"Bi–C": 2.269}, "bond_order": 0.94, "relaxed_force_constant_N_per_m": 168, "ligand's_intrinsic_charge_e": -0.21}], "angles_degrees": {"C–Bi–C": [93]}, "centre's_charge_e": {"intrinsic": 0.41, "Bader": 0.58}, "centre's_intrinsic_spin_population": 1.03, "dipole_moment_D": 0.4, "highest_filled_level_eV": -5.33, "orbital_gap_eV": 3.0, "zero_point_energy_kJ_per_mol": 339.1, "entropy_at_298_K_J_per_mol_K": 388, "strongest_harmonic_infrared_bands_[cm⁻¹,km/mol]": [[455, 23], [1191, 46], [3028, 97], [3092, 53], [3127, 53]], "atoms_Å": "Bi 0.000 0.000 0.000; C -1.084 -1.425 -2.641; C 0.200 -1.305 -1.844; H -1.893 -1.849 -2.041; H -1.425 -0.453 -3.005; H -0.955 -2.070 -3.516; H 1.006 -0.877 -2.444; H 0.542 -2.277 -1.485; C 0.177 2.197 -2.315; C -0.750 1.782 -1.188; H -0.216 3.064 -2.856; H 1.168 2.467 -1.944; H 0.310 1.395 -3.044; H -1.740 1.512 -1.561; H -0.883 2.584 -0.461"}}, {"species": "Et", "name": "ethyl radical", "formula": "C2H5", "smiles": "[CH2]C", "spin": "doublet", "⟨S²⟩_in_ωB97M-V": 0.753}], "run_times": ["search over shapes, conformers and spins, with the learned potential OrbMol-v2, 3 runs (7 to 22 atoms): 14 to 108 s each on 4 vCPUs (AMD EPYC, Intel Xeon).", "PBE0-D3(BJ) relaxations and vibrations, in the DFT code, 2 runs (15 to 22 atoms): 369 to 423 s each on 8 vCPUs (AMD EPYC).", "single points in four functionals, with PBE0's charges and bond orders, in the DFT code, 2 runs (15 to 22 atoms): 107 to 180 s each on 8 vCPUs (AMD EPYC).", "PBE0-D3(BJ) relaxations and vibrations, in the DFT code (7 atoms): 20 s on 4 vCPUs (AMD EPYC).", "single points in four functionals, with PBE0's charges and bond orders, in the DFT code (7 atoms): 19 s on 4 vCPUs (AMD EPYC).", "PBE0 single points without and with spin–orbit coupling, in the DFT code (22 atoms): 13 s on 8 vCPUs (AMD EPYC).", "CCSD(T) in a triple-zeta basis, and MP2 in a quadruple-zeta one, in the DFT code (22 atoms): 296 s on 32 vCPUs (Intel Xeon).", "PBE0 single points without and with spin–orbit coupling, in the DFT code, 2 runs (7 to 15 atoms): 6 to 49 s each on 4 vCPUs (AMD EPYC).", "CCSD(T) in a triple-zeta basis, and MP2 in a quadruple-zeta one, in the DFT code (15 atoms): 576 s on 16 vCPUs (Intel Xeon).", "CCSD(T) in a triple-zeta basis, and MP2 in a quadruple-zeta one, in the DFT code (7 atoms): 9 s on 4 vCPUs (AMD EPYC).", "PBE0-D3(BJ) single points of the two unrelaxed fragments, in the DFT code (15 atoms): 9 s on 8 vCPUs (AMD EPYC)."]}